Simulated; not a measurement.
{"formula": "Cs3Mg2PuBr9", "space_group": "P-3m1", "property": "Bader charges", "method": {"name": "r²SCAN+U (U = 1 eV on Pu), with Bader's analysis of the density", "program": "our DFT code", "known_error": "In our tests on over 100 crystals, our DFT code's and VASP's mean charges of an element differed by 0.01 e in the median, and by about 0.3 e at most, in perchlorates, where our DFT code's match a calculation with all the electrons."}, "notes": ["A Bader charge is not an oxidation state: in a salt it's usually smaller, and in an alloy it also counts how the atoms share the space.", "Our own script averages the atoms' charges, and gives any maximum of the density on a bond between two like atoms of a non-metal or metalloid to those atoms.", "The values leave out spin–orbit coupling.", "The remaining notes are on the crystal's structure and ground state.", "In our tests, r²SCAN+U put plutonium's dihalides, Pu₂Cl₅ and Pu₂Br₅ 40 to 110 meV per atom below mixtures of the metal and the trihalide. That is doubtful, since a study of the phase diagram of Pu and PuCl₃ found no lower chloride (Los Alamos report LADC-5728).", "With spin–orbit coupling a gap in r²SCAN+U is usually too narrow, so it needn't be nearer the real one than the gap without.", "r²SCAN+U can choose the wrong magnetic order, or give one to a crystal that really has none."], "caution": "The crystal's structure or ground state is in some doubt; see the notes after the results.", "values": {"mean_charges_e": {"Cs": 0.87, "Mg": 1.72, "Pu": 1.49, "Br": -0.84}, "mean_basin_volumes_Å3": {"Cs": 40.1, "Mg": 6.1, "Pu": 24.1, "Br": 40.0}}, "structure": {"cell": {"a": 7.853, "c": 9.683}, "sites": [["Cs", "1a", 0, 0, 0], ["Cs", "2d", "1/3", "2/3", 0.3278], ["Mg", "2d", "1/3", "2/3", 0.8449], ["Pu", "1b", 0, 0, 0.5], ["Br", "3e", 0.5, 0, 0], ["Br", "6i", 0.1755, 0.8245, 0.682]], "relaxed_in": "r²SCAN+U (U = 1 eV on Pu)", "starting_structure": "a calculated one from the Alexandria database"}, "ground_state": {"method": "r²SCAN+U", "program": "our DFT code", "energy_above_hull_meV_per_atom": 28, "magnetic_order": "ferromagnetic", "kind_of_order_is_decided_in_this_method": false}, "notes_on_the_results": {"notes": ["The remaining notes are on the crystal's structure and ground state.", "The ground state's moments on plutonium are the spins alone, without the orbital moments that spin–orbit coupling brings. The real moments on plutonium, and their order, may be quite different, or they may vanish.", "The magnetic order is undecided, since the lowest states are too close to rank with confidence. The spins lie 7.9 Å or more apart and hardly couple, so they would be paramagnetic at all but the lowest temperatures.", "The gap depends on the order: in r²SCAN+U and on the same k-points, another state, with opposed spins and no net moment, has a gap that is 0.09 eV wider."]}, "run_times": {"this_property": ["Our DFT code, r²SCAN+U single point with Bader charges (15 atoms, 84 k-points, spin-polarised): 80 s on 16 vCPUs (Intel Xeon)."]}}